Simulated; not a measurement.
{"material": "amorphous Si₂N₂O", "defect": "F in place of O", "method": "These results are calculated by density functional theory, in the hybrid HSE06 unless a key names another functional. The film is modelled by 6 periodic cells, with no surface, which were chosen from 32 for a low energy, a wide gap and few dangling bonds. First the learned potential PET-MAD-S 1.6 quenched 1 from the melt at about 60 K/ps, with springs to keep hot anions from pairing; learned NEP potentials quenched 5 from the melt at about 4 K/ps and a chosen density, with springs against gas molecules, and the learned PET-MAD-S 1.6 annealed those. r²SCAN then aged each by keeping whichever of over 100 local disturbances lowered it, and r²SCAN+rVV10 relaxed it to zero stress. Plain r²SCAN then relaxed its atoms once more. Each site is a random O atom of a cell. The film only relaxes about the defect, and isn't melted or annealed with it, so an impurity that was there during growth may be bonded otherwise. Our plane-wave PAW DFT code relaxed each charge at fixed volume and spin, first in r²SCAN (500 eV) from distorted starts and from the neighbouring charges' structures, and then in HSE06 (450 eV) from the best of those, at the k-point (¼, ¼, ¼), with Γ too for the band edges. Spin–orbit coupling and zero-point motion are left out. Charged cells have Kumagai and Oba's correction, and vertical levels that of Gake et al., both in our own code, with the film's dielectric constants from perturbation theory in r²SCAN, at Γ in one to three of its cells.", "known_error": "In our tests, mostly on vacancies, H and main-group guests in oxides and nitrides, a site's thermodynamic level in HSE06 moved by 0.05 eV in VASP at the same structures (root mean square), by 0.2 in a cell four times as large, and by 0.2 with 60% more starts, which moved a mean of six sites by 0.1. Most hardly moved, and a few by 1 eV or more. Those starts moved HSE06's vertical levels by 0.4 eV, and formation energies in both HSE06 and r²SCAN by 0.2, apart from two sites in Si₃N₄. Where we compared them, HSE06's gaps of such cells lay from about 1.5 eV under measured ones (SiO₂ and AlN) to about 1 over (Nb₂O₅), so whether a level near an edge is in a real film's gap isn't settled.", "check_against_measurements": "We found no measured level of an identified defect in an amorphous nitride. In HSE06, eleven vertical levels in amorphous oxides were 0.9 eV from measured absorption, photoemission and detrapping energies (root mean square), which misses our bar of 0.6, though an absorption also has the attraction that these leave out. The error in a change was 1.2 eV, against 2.1 for predicting none. HSE06's thermodynamic levels in two silicate glasses failed against redox potentials in melts: under 80% of pairs were in order, and changes were worse than predicting none. A melt compensates each charge and these cells don't, and the errors follow the defect's charge, by about 1 eV for each unit.", "definitions": "A level is the Fermi level at which two relaxed charges are equal in energy, whatever barrier lies between them. A vertical level keeps the atoms of its first charge, and has no attraction between electron and hole. Each method's edges are its own highest filled and lowest empty levels of the same cell with nothing added. They can be tail states, and they and the film's own traps can lie on the miscoordinated atoms that a fast quench leaves. U is the level at which a charge gains an electron less that at which it loses one. It is given only at sites where every carrier is on or beside the defect, so its mean needn't be the difference of the mean levels. A carrier counts as spread if under about half of it lies in a sphere of 15 atoms' volume. So small a cell can't hold a shallow, hydrogen-like state. A state with no unpaired electron is spin-restricted. Each method has its own state of each charge, which is the lowest that it found, except that one with a spread carrier has to be 0.7 eV lower to count, and one with a carrier trapped elsewhere 0.5 eV. Charges that weren't tried can be lower, as the film itself can trap further carriers. A bond is any contact within 0.45 Å of the covalent radii's sum that no third atom bridges at over 80°. Formation energies have the Fermi level at the method's own valence edge, and exchange atoms with F₂ molecules and O₂ molecules. They leave out what the glass itself gained, where undoing the defect shows a gain. An atom's spin or share is that in its Voronoi cell.", "charges_tried": ["+1", "0", "−1"], "site": "5 of 6", "place_angstrom": [2.73, 1.44, 6.12], "bonds_of_the_O_that_was_there_in_r2scan": "Si at 1.64, Si at 1.65 Å", "the_host_cells_atoms_by_number_of_bonds_in_r2scan": {"N": {"2": 1, "3": 41, "4": 2}, "O": {"2": 22}, "Si": {"4": 43, "5": 1}}, "structure_before_relaxing_made_from_the_r2scan_host": {"lattice_angstrom": [[11.337, 0.254, -0.166], [0.25, 10.984, -0.148], [-0.163, -0.148, 10.613]], "positions_angstrom": {"N1": [8.77, 9.13, 2.86], "N2": [8.17, 6.69, 4.06], "N3": [2.21, 6.44, 2.21], "N4": [10.74, 3.15, 1.56], "N5": [10.92, 9.67, 0.27], "N6": [0.51, 2.91, 10.1], "N7": [9.17, 7.46, 9.51], "N8": [11.46, 5.09, 3.51], "N9": [9.17, 4.62, 10.14], "N10": [5.64, 9.97, 2.73], "N11": [2.77, 4.83, 10.33], "N12": [8.68, 7.69, 6.68], "N13": [3.48, 1.18, 2.65], "N14": [6.34, 8.63, 5.38], "N15": [10.79, 10.63, 2.88], "N16": [7.32, 0.22, 6.13], "N17": [9.13, 4.55, 5.44], "N18": [8.39, 0.29, 0.86], "N19": [7.36, 4.24, 8.06], "N20": [2.13, 9.41, 2.17], "N21": [6.39, 2.25, 1.66], "N22": [6.63, 4.73, 0.22], "N23": [3.69, 10.61, 0.24], "N24": [2.83, 3.4, 8.26], "N25": [6.66, 5.74, 5.85], "N26": [4.66, 9.15, 8.93], "N27": [-0.02, 8.02, 7.86], "N28": [7.24, 9.33, 8.19], "N29": [7.6, 2.59, 5.81], "N30": [10.2, 1.32, 5.37], "N31": [10.31, 1.21, 9.96], "N32": [4.44, 4.2, 2.03], "N33": [9.78, 2.94, 7.61], "N34": [3.45, 2.3, 0.21], "N35": [5.73, 0.41, 10.11], "N36": [-0.3, 5.66, 1.09], "N37": [4.19, 8.08, 0.94], "N38": [4.15, 10.43, 4.59], "N39": [1.0, 0.55, 1.45], "N40": [5.65, 1.64, 4.31], "N41": [7.08, 4.03, 3.27], "N42": [8.21, 1.09, 3.54], "N43": [3.41, 0.74, 8.56], "N44": [2.04, 3.66, 2.07], "O45": [8.64, 6.83, 1.38], "O46": [0.62, 1.98, 3.82], "O47": [2.84, 9.79, 6.75], "O48": [6.75, 6.8, 8.35], "O49": [4.02, 7.91, 3.65], "O50": [6.67, 9.06, 0.22], "O51": [5.06, 2.29, 6.97], "O52": [0.52, 1.46, 7.72], "O53": [2.27, 8.54, 9.3], "O54": [5.36, 10.58, 6.89], "O55": [0.43, 7.13, 10.02], "O56": [11.25, 7.84, 2.88], "O57": [0.29, 3.57, 5.98], "O58": [11.05, 6.5, 5.73], "O59": [10.46, 8.98, 5.14], "O60": [1.41, 10.69, 4.75], "O61": [4.72, 5.31, 7.98], "O62": [9.66, 9.9, 8.8], "O63": [2.25, 6.2, 8.05], "O64": [7.69, 2.3, 9.94], "O65": [6.42, 7.59, 2.35], "Si66": [3.5, 2.73, 1.89], "Si67": [10.39, 7.86, 6.36], "Si68": [8.01, 7.57, 2.63], "Si69": [0.58, 3.35, 2.93], "Si70": [7.11, 1.43, 0.35], "Si71": [10.76, 5.04, 5.11], "Si72": [2.3, 3.22, 9.9], "Si73": [8.93, 10.81, 2.35], "Si74": [6.29, 5.47, 7.53], "Si75": [9.74, 10.73, 10.17], "Si76": [7.59, 3.95, 9.79], "Si77": [2.58, -0.01, 1.77], "Si78": [4.69, 0.44, 3.59], "Si79": [3.08, 7.94, 2.29], "Si80": [6.16, 4.05, 1.64], "Si81": [10.33, 8.99, 3.55], "Si82": [6.17, 1.63, 5.98], "Si83": [8.44, 3.68, 6.85], "Si84": [0.15, 1.75, 0.7], "Si85": [1.32, 7.36, 8.69], "Si86": [10.75, 4.36, 0.34], "Si87": [8.49, 1.17, 5.27], "Si88": [0.49, 6.15, 2.53], "Si89": [9.52, 6.41, 0.11], "Si90": [6.78, 9.85, 6.6], "Si91": [10.94, 2.48, 6.42], "Si92": [6.19, 9.74, 9.46], "Si93": [2.82, 10.85, 5.51], "Si94": [10.83, 2.22, 8.73], "Si95": [7.42, 7.27, 5.51], "Si96": [6.92, 2.29, 3.3], "Si97": [4.01, 0.77, 10.15], "Si98": [7.69, 5.04, 4.53], "Si99": [-0.05, 0.58, 4.32], "Si100": [3.54, 8.89, 10.19], "Si101": [3.5, 2.04, 7.45], "Si102": [8.02, 7.8, 8.29], "Si103": [5.09, 9.05, 4.19], "Si104": [0.59, 9.96, 1.65], "Si105": [10.56, 8.5, 9.36], "Si106": [3.0, 5.06, 1.48], "Si107": [4.04, 10.19, 7.76], "Si108": [3.27, 5.05, 8.63], "Si109": [5.71, 8.76, 1.49], "F110": [2.73, 1.44, 6.12]}}, "gap_in_hse06_ev": 4.71, "gap_in_r2scan_ev": 3.81, "levels": [{"charges": "+1/0", "above_valence_edge_in_hse06_ev": 2.22, "below_conduction_edge_in_hse06_ev": 2.49, "above_valence_edge_in_r2scan_ev": 1.53, "notes_on_hse06": ["Here a carrier lies mainly on the film's atoms beyond the defect's first neighbours at charge 0, in a trap that the film has anyway or that the defect made."]}, {"charges": "0/−1", "above_valence_edge_in_hse06_ev": 2.99, "below_conduction_edge_in_hse06_ev": 1.72, "above_valence_edge_in_r2scan_ev": 2.45, "notes_on_hse06": ["Here a carrier lies mainly on the film's atoms beyond the defect's first neighbours at charge 0 and −1, in a trap that the film has anyway or that the defect made."]}], "states_in_hse06": [{"charge": "+1", "unpaired_electrons": 0, "lowest_of_the_charges_tried_at_fermi_levels": "below 2.22 eV", "formation_energy_in_hse06_ev": -0.34, "formation_energy_in_r2scan_ev": 0.28, "correction_included_in_hse06_ev": 0.3, "bonds_of_the_added_F": "Si at 1.79, Si at 1.79 Å", "unpaired_electrons_tried_in_either_method": [0], "starts": {"HSE06": 1, "r²SCAN": 7}, "largest_force_ev_per_angstrom": 0.006, "relaxed_positions_of_atoms_that_moved_over_0.15_angstrom": {"Si93": [2.81, 10.68, 5.47], "Si101": [3.59, 2.08, 7.58]}}, {"charge": "0", "unpaired_electrons": 1, "carriers": "some trapped elsewhere in the film", "lowest_of_the_charges_tried_at_fermi_levels": "above 2.22 eV and below 2.99 eV", "formation_energy_in_hse06_ev": 1.88, "formation_energy_in_r2scan_ev": 1.81, "bonds_of_the_added_F": "Si at 1.58 Å", "atoms_with_most_spin": [{"atom": "Si93", "spin": 0.67, "from_the_added_atom_angstrom": 3.3, "bonds": "O at 1.61, O at 1.63, N at 1.70 Å"}], "other_minima": [{"uncorrected_energy_over_this_in_hse06_ev": 0.64, "unpaired_electrons": 1}, {"uncorrected_energy_over_this_in_hse06_ev": 1.08, "unpaired_electrons": 1, "carriers": "on or beside the defect"}], "unpaired_electrons_tried_in_either_method": [1], "starts": {"HSE06": 4, "r²SCAN": 11}, "largest_force_ev_per_angstrom": 0.006, "relaxed_positions_of_atoms_that_moved_over_0.15_angstrom": {"N38": [4.1, 10.27, 4.59], "O47": [2.82, 9.58, 6.8], "O60": [1.42, 10.81, 4.89], "Si93": [2.59, 9.74, 5.19], "F110": [2.81, 1.91, 6.08]}}, {"charge": "−1", "unpaired_electrons": 0, "carriers": "some trapped elsewhere in the film", "lowest_of_the_charges_tried_at_fermi_levels": "above 2.99 eV", "formation_energy_in_hse06_ev": 4.86, "formation_energy_in_r2scan_ev": 4.26, "correction_included_in_hse06_ev": 0.37, "bonds_of_the_added_F": "Si at 1.58 Å", "trapped_pairs": [{"what": "a pair of electrons", "mainly_on": [{"atom": "Si93", "share": 0.59, "from_the_added_atom_angstrom": 3.7, "bonds": "O at 1.70, O at 1.71, N at 1.84 Å"}]}], "other_minima": [{"uncorrected_energy_over_this_in_hse06_ev": 0.72, "unpaired_electrons": 0, "carriers": "on or beside the defect"}], "unpaired_electrons_tried_in_either_method": [0, 2], "starts": {"HSE06": 2, "r²SCAN": 21}, "largest_force_ev_per_angstrom": 0.017, "relaxed_positions_of_atoms_that_moved_over_0.15_angstrom": {"N38": [4.04, 10.21, 4.58], "O47": [2.79, 9.6, 6.8], "O49": [4.21, 7.77, 3.5], "O60": [1.47, 10.86, 4.92], "Si78": [4.55, 0.34, 3.7], "Si93": [2.44, 9.47, 5.14], "Si101": [3.55, 2.18, 7.46], "Si107": [3.99, 10.24, 7.6], "F110": [2.82, 2.0, 6.06]}}]}